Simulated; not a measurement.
{"formula": "ZrO2", "space_group": "Pca2_1", "property": "point defect", "of": {"defect": "Ti on Zr's site"}, "method": {"name": "HSE06 supercell at one k-point, with the atoms relaxed from where r²SCAN left them after a search in PBEsol, and corrected for its size, with r²SCAN's changes of energy in a larger supercell of 192 atoms", "program": "VASP 6.6.1, with our DFT code for the band gap and the permittivities, and pydefect 0.10.1 for the correction", "known_error": "This sort of defect wasn't checked systematically, but donors' levels deeper than 0.1 eV were 0.3 eV from measured ones on average, and anion vacancies' 0.5 eV; those tests had no larger supercell and no relaxation in the hybrid. This method failed a later check on 3d metals on a host atom's site, though it would have passed without the cases in Ge. It missed 10 of 29 measured levels, and we allowed at most a fifth. With each missed one put at a band edge, it was off by 22% of the gap on average, and a guess of mid-gap by 22%. That leaves out 16 more, which it hadn't settled or hadn't been run for. Of the 14 in hosts other than Ge it missed 1, and was off by 9%, against that guess's 22%."}, "notes": ["Charges from +2 to −2 were calculated, in a supercell of 96 atoms whose images lie 10.6 Å apart. There, at one mean-value k-point, away from Γ, VASP relaxed 43 defect structures with PBEsol, and then, with r²SCAN, the best at each charge that the defect held. A relaxation stops, often at its first step in the second functional, once it is predicted to gain under 4 meV more in the first or 8 meV in the second, and that gain is counted. One that runs out of steps may have up to 50 meV left. The size correction (after Kumagai and Oba) uses a static permittivity of 22 to 28 by axis.", "Where Ti has a partly filled d or f shell, its levels are less sure, since its starting structures and spins are r²SCAN's, and a hybrid too can misplace such a shell.", "The remaining notes are on the crystal's structure and ground state.", "The gap in r²SCAN is typically 20 to 30% too narrow, by our tests."], "caution": "Some of these results are doubtful; see the notes after them.", "values": {"host_band_gap_eV": 5.51, "stable_charges": [2, 0, -1, -2], "transition_levels": [{"charges": "+2/0", "above_valence_band_eV": 1.02, "below_conduction_band_eV": 4.48}, {"charges": "0/-1", "above_valence_band_eV": 3.66, "below_conduction_band_eV": 1.84}, {"charges": "-1/-2", "above_valence_band_eV": 4.92, "below_conduction_band_eV": 0.58}], "capture_of_a_carrier": {"charge_before": -1, "captures": "hole", "zero_phonon_line_eV": 3.66, "relaxation_energy_eV": 1.09, "mean_phonon_energy_meV": 70, "huang_rhys_factor": 15.6, "classical_barrier_to_nonradiative_capture_eV": 1.52, "emission_peak_if_radiative_eV": 2.57, "emission_width_at_300_K_eV": 0.69}}, "structure": {"cell": {"a": 5.287, "b": 5.073, "c": 5.098}, "sites": [["Zr", "4a", 0.0306, 0.2336, 0], ["O", "4a", 0.1342, 0.4323, 0.3582], ["O", "4a", 0.2294, 0.9637, 0.7512]], "relaxed_in": "r²SCAN", "starting_structure": "a calculated one from the Materials Project"}, "ground_state": {"method": "r²SCAN", "program": "our DFT code", "energy_above_hull_meV_per_atom": 17, "magnetic_order": "none"}, "notes_on_the_results": {"notes": ["VASP then relaxed the perfect cell and five of the defect's structures in HSE06, on the same lattice. The perfect cell's atoms moved by up to 0.02 Å, which gained 0.04 eV, and the defect's structures were given the same moves beforehand. The valence-band top is the perfect cell's highest level, moved by r²SCAN's step from its k-point to the true top. The gap of 5.51 eV is HSE06's by our DFT code on r²SCAN's structure, plus the 0.01 eV by which relaxing widened it at the cell's k-point.", "With r²SCAN, VASP also relaxed the states that are stable or nearly so in a larger supercell, of 192 atoms whose images lie 14.4 Å apart, and corrected them likewise. That changed their energies by 0.00 eV at +2, +0.01 eV at +1, −0.01 eV at 0, +0.01 eV at −1 and −0.01 eV at −2. HSE06 wasn't run in that cell, and its energies at those charges are given the same changes.", "As the Fermi level rises through the gap, the defect's charge goes from +2 to 0, then −1, then −2. (+2/0) lies 1.02 eV above the valence-band top and 4.48 eV below the conduction-band bottom. It takes more than one electron at once (negative U), and there the charge +1 lies 0.48 eV higher. (0/−1) lies 3.66 eV above the valence-band top and 1.84 eV below the conduction-band bottom. (−1/−2) lies 4.92 eV above the valence-band top and 0.58 eV below the conduction-band bottom.", "Counting from the valence-band top, the study from r²SCAN's energies, in HSE06's gap of 5.50 eV on r²SCAN's structure, has (+2/0) at 0.89 eV; (0/−1) at 4.01 eV; (−1/−2) at 4.84 eV.", "At a charge of 0, it has 6 O at 1.83 to 2.26 Å, where Zr had 7 O at 2.04 to 2.29 Å. At a charge of −1, with one unpaired electron and 96% of the atoms' spin on one Ti, it has 7 O at 2.02 to 2.46 Å, where Zr had 7 O at 2.04 to 2.29 Å. At a charge of −2, with two unpaired electrons and 91% of the atoms' spin on one Ti, it has 7 O at 2.16 to 2.45 Å, where Zr had 7 O at 2.04 to 2.29 Å. At a charge of +2, it has 7 O at 1.86 to 2.28 Å, where Zr had 7 O at 2.04 to 2.29 Å, and lies 0.4 Å off the site, and one O atom has moved 1.0 Å off its site.", "The defect's own relaxation in HSE06 gained 0.05 eV at +2, 0.02 eV at +1, 0.03 eV at 0, 0.02 eV at −1 and 0.05 eV at −2.", "At a charge of −1 the defect can capture a hole from the valence-band top, which frees 3.66 eV. The atoms then move, by 1.9 amu^½ Å in mass-weighted distance, and give 1.09 eV to phonons, so the emission peaks at 2.57 eV. Of that relaxation, 0.31 eV is the correction for the cell's size, mostly for the ions' polarisation beyond it. The motion and its forces are only those within the cell. By the forces that set off that motion, the phonons' mean energy is 70 meV, and so the Huang–Rhys factor is 16. That makes the band 0.65 eV wide at half its height in the cold, and 0.69 eV at 300 K. The two states' parabolas cross 1.5 eV up, which is the classical barrier to capture without light. Any error in HSE06's gap passes into these energies. Stiff modes rule the phonons' mean energy, so the Huang–Rhys factor is a lower bound. In our one test, HSE06 put the emission of C in GaN 0.6 eV too low.", "Each charge's spin was chosen in PBEsol, at a k-point that splits degenerate levels, so a higher one may be the true one. An electron that might trap itself beside it wasn't sought. This Ti has no valence electron left to give once the defect's charge is 0, so at +2 the further holes are on the host's atoms, some of which may have formed a new bond. Only the nearest neighbours are listed, so longer bonds may be left out.", "In the study in r²SCAN, but for the move of the valence-band top to HSE06's, the last hole at a charge of +2 is bound hardly more deeply, if at all, than one that traps itself in the perfect crystal, which gains 0.52 eV with its self-interaction avoided. So it may belong or pass to the host, and that charge may not be stable. HSE06 often makes so wide a gap too narrow, by a few tenths of an eV or, in the widest, by over 2 eV, so levels may lie further from one edge or both than is given, and one just inside the true gap may be missed.", "The remaining notes are on the crystal's structure and ground state.", "The crystal lies 17 meV per atom above another structure of this formula, a measured one (COD 2300296) in space group P2_1/c."]}, "run_times": {"this_property": ["Our DFT code, r²SCAN single point (12 atoms, 72 k-points): 4 s on 4 vCPUs (AMD EPYC).", "Our DFT code, HSE06 single point with band energies (12 atoms, 36 k-points, bands at 8 k-points): 55 s on 16 vCPUs (Intel Xeon).", "Our DFT code, r²SCAN single point with band energies (12 atoms, 128 k-points, bands at 4 k-points): 6 s on 4 vCPUs (AMD EPYC).", "Our DFT code, r²SCAN DFPT Γ-point phonons, permittivity and Born charges with their ground state (12 atoms, 72 k-points, further k-points of its own for the field's response): 13 s on 16 vCPUs (AMD EPYC).", "pydefect, finite-size charge corrections, 61 runs: 2 to 7 s each on 4 vCPUs, summing to 2.5 min.", "Its runs, timed or not, include those on the perfect crystal, and the semilocal search for the defect's structures."]}}